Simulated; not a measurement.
{"formula": "Ca12Cu6Al", "space_group": "Im-3", "property": "optical response and colour of a metal", "method": {"name": "r²SCAN", "program": "dft", "known_error": "In our tests on 21 metals, its reflectance near 633 nm missed the measured one by 4 percentage points in the median, but by 19 to 28 in copper, TiN and AuAl₂, and in an earlier test by 38 in VN."}, "notes": ["The spectrum is that of independent particles, without local fields or spin–orbit coupling. The free electrons' damping isn't calculated, but taken as 0.1 eV. The transitions between bands are smeared by 0.1 eV, and their lifetimes, which would smooth peaks and dips, are left out.", "A reflectance is a flat surface's at normal incidence, and the colour is that of its mirror reflection in daylight. They and ε are means over polarisations. The film is free-standing and has that mean ε, and the sunlight is AM1.5G. The sphere is far smaller than the wavelength, and a value for a range is a mean over photon energy. The dip is the lowest clear local minimum from 390 to 750 nm, and its place is only rough.", "r²SCAN puts the filled d bands of Cu too high, so any transitions from them begin too low, in a true metal by some tenths of an eV.", "The lowest plasmon is taken as the first energy at which ε₁ rises through zero with an ε₂ under 2, or under 5 if that zero is sharp. The strongest peak of energy loss can lie far higher. Over 8 eV ε₁ often grazes zero, so the plasmon can be many eV wide, and another zero could have counted. Its energy hasn't been tested against measurement."], "structure": {"cell": {"a": 10.244}, "sites": [["Ca", "24g", 0, 0.1827, 0.2975], ["Cu", "12e", 0.1158, 0, 0.5], ["Al", "2a", 0, 0, 0]], "relaxed_in": "r²SCAN", "starting_structure": "a calculated one from the Alexandria database"}, "values": {"unscreened_plasma_energy_of_free_electrons_eV": 2.28, "lowest_plasmon_eV": 10.11, "interband_onset_eV": null, "reflectance_percent": {"450 nm": 52, "550 nm": 68, "633 nm": 64, "650 nm": 63}, "permittivity_at_633_nm": {"ε1": -8.5, "ε2": 12}, "dip_in_reflectance": {"wavelength_nm": 660, "reflectance_percent": 63}, "interband_ε2": {"0.5 eV": 110, "0.75 eV": 61, "1 eV": 27, "1.25 eV": 15, "1.5 eV": 14, "2 eV": 11, "3 eV": 5.0, "5 eV": 2.7}, "plasmonic_quality_−ε1/ε2_at_633_nm": 0.74, "colour_CIELAB": {"L*": 85, "a*": -6, "b*": 12, "C*": 14}, "sunlight_absorbed_by_an_opaque_piece_percent": 34, "daylight_through_a_10_nm_film_percent": 44, "absorption_of_a_small_sphere_in_water_um2_per_um3": {"400 to 700 nm": 40, "700 to 1350 nm": 6.8}, "mean_interband_ε2_from_800_to_2500_nm": 39}, "ground_state": {"method": "r²SCAN", "program": "dft", "energy_above_hull_meV_per_atom": 51, "magnetic_order": "none"}, "notes_on_the_results": {"notes": ["The mean ε₁ first rises through zero at 0.28 eV, but with an ε₂ of 150 that is too damped to count as a plasmon. The lowest zero that is sharp, or has little loss, is the plasmon at 10.11 eV.", "The mean ε₂ of the transitions between bands is already over 1 at 0.3 eV, the lowest energy that is looked at, so no onset is given. A clear window, in which it stays under 1 just above the plasmon, is looked for only where the plasmon lies under 5 eV.", "Between 0.5 and 5 eV, a small sphere of it in water absorbs with its most prominent peak at 3.84 eV, where its cross-section for each volume is 108 μm² per μm³ and ε is −2.0 + 3.1i. The sphere's plasmon needs ε₁ near −3.5 and a small ε₂."]}, "run_times": {"this_property": ["r²SCAN single point with independent-particle optics (19 atoms, 5×5×5 k-mesh, 325 bands, k·p interpolation between the k-points): 3.2 min on 4 vCPUs (Intel Xeon)."]}}